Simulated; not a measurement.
{"formula": "InS", "space_group": "I4/mmm", "property": "band gap", "method": {"name": "HSE06, without phonons or spin–orbit coupling, but for the values that name the coupling", "program": "dft"}, "notes": ["HSE06's band edges were sought on its k-mesh, at points where the ground state's bands lie at or near their edges, and where its own levels pointed to a narrower gap. So a place that symmetry doesn't fix is usually taken from those bands, and is only rough.", "Coordinates of k are in the reciprocal axes of the conventional cell."], "caution": "The crystal's structure or ground state is in some doubt; see the notes after the results.", "structure": {"cell": {"a": 3.98, "c": 11.274}, "sites": [["In", "4e", 0, 0, 0.1239], ["S", "4e", 0, 0, 0.3481]], "relaxed_in": "r²SCAN", "starting_structure": "a calculated one from the Materials Cloud three-dimensional crystals database, as copied in the data set Massive Atomic Diversity"}, "values": {"band_gap_eV": 0.62, "gap_type": "indirect", "valence_top_at": "near k = (0.37, 0, 0)", "conduction_bottom_at": "zone-boundary point k = (0.5, 0.5, 0.5)", "least_direct_gap_eV": 1.66, "least_direct_gap_at": "zone-boundary point k = (0, 0, 1)", "band_gap_with_spin_orbit_eV": 0.62}, "measured": ["Measured on InS (orthorhombic, Pnnm): band gap 1.9 eV.", "Measured on InS (β, orthorhombic, Pnnm): band gap 2.07 eV (indirect).", "Measured on InS (β, orthorhombic): smallest direct gap 2.58 eV.", "Measured on InS (Pnnm): smallest direct gap 2.45 eV (single crystal, 290 K, electroreflectance)."], "ground_state": {"method": "r²SCAN", "program": "dft", "energy_above_hull_meV_per_atom": 44, "band_gap_eV": 0.3, "magnetic_order": "none"}, "notes_on_the_results": {"notes": ["Spin–orbit coupling doesn't change the gap in r²SCAN on this structure, and so is taken not to change HSE06's.", "The remaining notes are on the crystal's structure and ground state.", "The crystal lies 44 meV per atom above another structure of this formula, one built by analogy with a form of InSe, in space group P6_3/mmc.", "Another structure of this formula, a measured one (COD 1540925) in space group Pnnm, lies 39 meV per atom below the crystal."], "on_the_method": {"known_error": "In our tests on 27 semiconductors to which it gave under 1 eV, HSE06 missed the measured gap by 0.2 eV on average."}}, "run_times": {"this_property": ["HSE06 single point with band energies (4 atoms, 243 k-points, bands at 4 k-points): 44 s on 16 vCPUs (AMD EPYC).", "r²SCAN+SOC single point with band energies (4 atoms, 200 k-points, with a search for the band edges): 21 s on 16 vCPUs (Intel Xeon).", "Together these used 17 vCPU-minutes.", "Of these, the runs added for a study of the band edges with spin–orbit coupling used 5.6 vCPU-minutes."]}}